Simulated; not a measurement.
{"formula": "RhSBr", "space_group": "C2/m", "property": "effective masses", "method": {"name": "r²SCAN+rVV10 without spin–orbit coupling or phonons, as the bare bands' conductivity masses, averaged over each edge's carriers at 300 K", "program": "The DFT code and BoltzTraP2 26.3.1", "known_error": "We have no test on the edges of a gap that may lie between d levels, whose masses depend strongly on the functional."}, "notes": ["The layers lie in the bc plane.", "A carrier's mass is the harmonic mean over directions.", "The distance to the next band is the least at one k-point, among the states within 0.1 eV of the edge.", "Coordinates of k are in the reciprocal axes of the conventional cell."], "caution": "Some of these results are doubtful; see the notes after them.", "structure": {"cell": {"a": 13.204, "b": 3.447, "c": 6.362, "beta": 118.54}, "sites": [["Rh", "4i", 0.2474, 0, 0.2297], ["S", "4i", 0.3515, 0, 0.0256], ["Br", "4i", 0.1209, 0, 0.4428]], "relaxed_in": "r²SCAN+rVV10", "starting_structure": "a calculated one from the Alexandria database"}, "values": {"electron_mass_mₑ": 0.49, "electron_masses_by_direction_mₑ": {"at 3° from c": 0.23, "along b": 0.87, "at 3° from the normal to the bc plane": 1.5}, "electron_mass_within_layers_mₑ": 0.36, "electron_density_of_states_mass_mₑ": 0.64, "effective_density_of_conduction_states_at_300_K_per_cm3": 1.3e+19, "conduction_bottom_at": "zone-boundary point k = (1, 0, −0.5)", "distance_to_the_next_conduction_band_eV": 0.7, "hole_mass_mₑ": 1.6, "hole_masses_by_direction_mₑ": {"at 20° from a": 1.0, "along b": 1.8, "at 20° from the normal to the ab plane": 2.5}, "hole_mass_within_layers_mₑ": 1.6, "hole_density_of_states_mass_mₑ": 2.9, "effective_density_of_valence_states_at_300_K_per_cm3": 1.2e+20, "valence_top_at": "near k = (1.02, 0, −0.38)", "distance_to_the_next_valence_band_eV": 0.17}, "ground_state": {"method": "r²SCAN+rVV10", "program": "dft", "energy_above_hull_meV_per_atom": 27, "magnetic_order": "none"}, "notes_on_the_results": {"notes": ["The gap of these bands, 0.89 eV, is well under HSE06's with spin–orbit coupling, 1.81, but HSE06 can overstate the gaps of such compounds, so either may be the nearer.", "The remaining notes are on the crystal's structure and ground state.", "In our tests on compounds of Rh, Ir, Pd, Pt or Au with oxygen or a halogen, so narrow a gap in r²SCAN+rVV10 was typically 45 to 65% narrower than HSE06's, which may itself be too wide."]}, "run_times": {"this_property": ["r²SCAN+rVV10 single point with band energies, 2 runs (6 atoms, 200 k-points): 14 s (bands at 1 k-point) and 17 s (bands at 112 k-points) on 4 vCPUs (Intel Xeon).", "r²SCAN+rVV10 single point with band energies, 4 runs (6 atoms, 200 k-points): from 4 s (bands at 258 k-points) to 7 s (bands at 287 k-points) on 16 vCPUs (Intel Xeon), summing to 22 s.", "BoltzTraP2, band interpolation and Boltzmann transport (6 atoms, 4 bands, 621 irreducible k-points): 12 s on 4 vCPUs (AMD EPYC).", "Together these used 8.7 vCPU-minutes."]}}